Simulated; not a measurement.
{"material": "amorphous La₀.₆Mg₀.₄O₁.₃ on 4H-SiC", "family": "amorphous insulators on GaN and silicon carbide", "design": {"channel": "4H-SiC", "host": "La", "guest": "Mg", "share": 0.4, "nitrogen": 0}, "what": "one periodic stack of amorphous La₀.₆Mg₀.₄O₁.₃ and 4H-SiC(0001), with two interfaces", "formula": "La24Mg16C120H24O64Si120", "method": "Quenched from the melt with the learned potential PET-MAD, and partly relaxed in r²SCAN with the channel's inner planes held. The barriers use this stack's line-up, HSE06 edges for the channel, and dielectric-dependent PBE0 edges for the vibrating glass. The channel is two mirrored halves, whose backs are capped with hydrogen and face each other across a gap.", "check_against_measurements": {"summary": "Barriers for holes were compared with 18 photoemission values from three groups, mostly of simple oxides on GaN. A change of insulator within one group's values was 0.63 eV off, against 1.03 eV for predicting no change, but among the metal oxides alone it was hardly better than predicting no change. Barriers for electrons failed the same check (1.6 eV off, no better than no change), and oxynitrides, the interface's own dipole and the other properties are unchecked.", "properties": {"barrier for holes": {"bar": "missed, with an error in a change of 0.63 eV, where 0.5 was allowed and predicting no change gives 1.03", "least_change_taken_as_resolved": "0.65 eV"}}, "failed": {"barrier for electrons": "an error in a change of 1.63 eV, against a bar of 0.50 and 1.60 for predicting no change"}}, "known_limit": "Against 12 measured cases on GaN and SiC, ten of this method's conduction edges were within about 0.8 eV, as often high as low. MgO's was about 3 eV too low, and that of an oxide of Al and Ti 1.5 eV too high. So a change in the barrier for electrons between insulators was no better than predicting none.", "caveats": ["By our own rule, a cell is partly crystallised if its cations' strongest Bragg peak is over half a perfect crystal's. Glassy ones have 0.15 to 0.4 of it, and some lie between.", "The hybrid's gaps of these glasses can miss those of real films by about 2 eV either way. Silica's is 9.9 eV against a measured 8.9 (Afanas'ev and Stesmans, 2000), and MgO's barriers on GaN are 2.3 eV for holes and 0.1 for electrons, against a measured 1.2 and 2.8 (Supardan and colleagues, 2019)."], "quench_ps": 13.8, "partly_crystallised": false, "strongest_bragg_peak_of_the_cations": 0.323, "barriers_ev": {"electrons": 0.147, "holes": 2.035}, "r2scan_gap_at_one_k_point_ev": 1.334, "largest_force_left_ev_angstrom": 0.041, "structure_from_learned_potential": {"lattice_angstrom": [[9.228, 5.328, 0.0], [-9.228, 5.328, 0.0], [0.0, 0.0, 46.385]], "sites_fractional": [["Si", 0.0031, 0.5025, 0.5919], ["Si", 0.1696, 0.8331, 0.5895], ["Si", 0.004, 0.9987, 0.5906], ["Si", 0.1691, 0.3318, 0.5923], ["Si", 0.3354, 0.6674, 0.5908], ["Si", 0.3353, 0.1664, 0.5921], ["Si", 0.4997, 0.4993, 0.5887], ["Si", 0.6694, 0.835, 0.5919], ["Si", 0.4975, 0.9957, 0.5913], ["Si", 0.6667, 0.3346, 0.5911], ["Si", 0.8311, 0.662, 0.5907], ["Si", 0.8341, 0.1691, 0.5917], ["C", 0.1691, 0.6666, 0.5767], ["C", 0.3349, 0.0008, 0.5768], ["C", 0.1686, 0.1659, 0.5776], ["C", 0.3326, 0.499, 0.5771], ["C", 0.503, 0.8328, 0.5772], ["C", 0.5002, 0.3329, 0.577], ["C", 0.6679, 0.6679, 0.5773], ["C", 0.8361, 0.0015, 0.578], ["C", 0.6657, 0.1659, 0.578], ["C", 0.8342, 0.4988, 0.5771], ["C", 0.999, 0.8303, 0.577], ["C", 0.002, 0.3339, 0.5781], ["Si", 0.167, 0.6664, 0.5365], ["Si", 0.3338, 0.0004, 0.5366], ["Si", 0.1669, 0.1666, 0.5369], ["Si", 0.333, 0.4996, 0.5365], ["Si", 0.5006, 0.8334, 0.5367], ["Si", 0.4998, 0.3331, 0.5365], ["Si", 0.6665, 0.6668, 0.5365], ["Si", 0.8337, 0.0005, 0.537], ["Si", 0.6665, 0.1665, 0.537], ["Si", 0.8337, 0.4997, 0.5367], ["Si", 0.9996, 0.8327, 0.5365], ["Si", 0.0003, 0.3334, 0.5372], ["C", 0.1667, 0.5, 0.5231], ["C", 0.3333, 0.8333, 0.5231], ["C", 0.1667, 1.0, 0.5231], ["C", 0.3333, 0.3333, 0.5231], ["C", 0.5, 0.6667, 0.5231], ["C", 0.5, 0.1667, 0.5231], ["C", 0.6667, 0.5, 0.5231], ["C", 0.8333, 0.8333, 0.5231], ["C", 0.6667, 1.0, 0.5231], ["C", 0.8333, 0.3333, 0.5231], ["C", 0.0, 0.6667, 0.5231], ["C", 0.0, 0.1667, 0.5231], ["Si", 0.1667, 0.5, 0.4822], ["Si", 0.3333, 0.8333, 0.4822], ["Si", 0.1667, 1.0, 0.4822], ["Si", 0.3333, 0.3333, 0.4822], ["Si", 0.5, 0.6667, 0.4822], ["Si", 0.5, 0.1667, 0.4822], ["Si", 0.6667, 0.5, 0.4822], ["Si", 0.8333, 0.8333, 0.4822], ["Si", 0.6667, 1.0, 0.4822], ["Si", 0.8333, 0.3333, 0.4822], ["Si", 0.0, 0.6667, 0.4822], ["Si", 0.0, 0.1667, 0.4822], ["C", 0.1667, 0.6667, 0.4686], ["C", 0.3333, 0.0, 0.4686], ["C", 0.1667, 0.1667, 0.4686], ["C", 0.3333, 0.5, 0.4686], ["C", 0.5, 0.8333, 0.4686], ["C", 0.5, 0.3333, 0.4686], ["C", 0.6667, 0.6667, 0.4686], ["C", 0.8333, 0.0, 0.4686], ["C", 0.6667, 0.1667, 0.4686], ["C", 0.8333, 0.5, 0.4686], ["C", 0.0, 0.8333, 0.4686], ["C", 0.0, 0.3333, 0.4686], ["Si", 0.1667, 0.6667, 0.4279], ["Si", 0.3333, 0.0, 0.4279], ["Si", 0.1667, 0.1667, 0.4279], ["Si", 0.3333, 0.5, 0.4279], ["Si", 0.5, 0.8333, 0.4279], ["Si", 0.5, 0.3333, 0.4279], ["Si", 0.6667, 0.6667, 0.4279], ["Si", 0.8333, 0.0, 0.4279], ["Si", 0.6667, 0.1667, 0.4279], ["Si", 0.8333, 0.5, 0.4279], ["Si", 0.0, 0.8333, 0.4279], ["Si", 0.0, 0.3333, 0.4279], ["C", 1.0, 0.5, 0.4145], ["C", 0.1667, 0.8333, 0.4145], ["C", 0.0, 0.0, 0.4145], ["C", 0.1667, 0.3333, 0.4145], ["C", 0.3333, 0.6667, 0.4145], ["C", 0.3333, 0.1667, 0.4145], ["C", 0.5, 0.5, 0.4145], ["C", 0.6667, 0.8333, 0.4145], ["C", 0.5, 1.0, 0.4145], ["C", 0.6667, 0.3333, 0.4145], ["C", 0.8333, 0.6667, 0.4145], ["C", 0.8333, 0.1667, 0.4145], ["Si", 1.0, 0.5, 0.3737], ["Si", 0.1667, 0.8333, 0.3737], ["Si", 0.0, 0.0, 0.3737], ["Si", 0.1667, 0.3333, 0.3737], ["Si", 0.3333, 0.6667, 0.3737], ["Si", 0.3333, 0.1667, 0.3737], ["Si", 0.5, 0.5, 0.3737], ["Si", 0.6667, 0.8333, 0.3737], ["Si", 0.5, 1.0, 0.3737], ["Si", 0.6667, 0.3333, 0.3737], ["Si", 0.8333, 0.6667, 0.3737], ["Si", 0.8333, 0.1667, 0.3737], ["C", 0.1667, 0.6667, 0.3601], ["C", 0.3333, 0.0, 0.3601], ["C", 0.1667, 0.1667, 0.3601], ["C", 0.3333, 0.5, 0.3601], ["C", 0.5, 0.8333, 0.3601], ["C", 0.5, 0.3333, 0.3601], ["C", 0.6667, 0.6667, 0.3601], ["C", 0.8333, 0.0, 0.3601], ["C", 0.6667, 0.1667, 0.3601], ["C", 0.8333, 0.5, 0.3601], ["C", 0.0, 0.8333, 0.3601], ["C", 0.0, 0.3333, 0.3601], ["H", 0.1667, 0.6667, 0.337], ["H", 0.3333, 0.0, 0.337], ["H", 0.1667, 0.1667, 0.337], ["H", 0.3333, 0.5, 0.337], ["H", 0.5, 0.8333, 0.337], ["H", 0.5, 0.3333, 0.337], ["H", 0.6667, 0.6667, 0.337], ["H", 0.8333, 0.0, 0.337], ["H", 0.6667, 0.1667, 0.337], ["H", 0.8333, 0.5, 0.337], ["H", 0.0, 0.8333, 0.337], ["H", 0.0, 0.3333, 0.337], ["Si", 0.9995, 0.501, 0.9998], ["Si", 0.1651, 0.8337, 0.9997], ["Si", 0.9944, 0.0017, 0.0013], ["Si", 0.1624, 0.3305, 0.0001], ["Si", 0.3304, 0.6663, 0.0018], ["Si", 0.3266, 0.1627, 0.9995], ["Si", 0.4982, 0.4987, 0.9991], ["Si", 0.6592, 0.8298, 0.9999], ["Si", 0.4949, 0.0003, 0.9989], ["Si", 0.6691, 0.3361, 0.9987], ["Si", 0.8314, 0.6689, 0.9972], ["Si", 0.8269, 0.1646, 0.0004], ["C", 0.1639, 0.6669, 0.0138], ["C", 0.3301, 0.9992, 0.0136], ["C", 0.1635, 0.1664, 0.0139], ["C", 0.3309, 0.4976, 0.0135], ["C", 0.4967, 0.8344, 0.0136], ["C", 0.498, 0.3315, 0.0121], ["C", 0.6646, 0.6655, 0.0126], ["C", 0.826, 0.9976, 0.014], ["C", 0.6623, 0.1666, 0.013], ["C", 0.8335, 0.5036, 0.0125], ["C", 0.9972, 0.8336, 0.0125], ["C", 0.9964, 0.332, 0.0133], ["Si", 0.1659, 0.6668, 0.0544], ["Si", 0.3329, 0.9999, 0.0542], ["Si", 0.1665, 0.1668, 0.0545], ["Si", 0.3331, 0.4993, 0.0543], ["Si", 0.4998, 0.8341, 0.0543], ["Si", 0.4998, 0.3329, 0.0536], ["Si", 0.6667, 0.6663, 0.0538], ["Si", 0.8317, 0.9994, 0.0545], ["Si", 0.6656, 0.1667, 0.054], ["Si", 0.8333, 0.501, 0.0537], ["Si", 0.9993, 0.8328, 0.0538], ["Si", 0.9994, 0.3332, 0.0542], ["C", 0.1667, 0.5, 0.0677], ["C", 0.3333, 0.8333, 0.0677], ["C", 0.1667, 1.0, 0.0677], ["C", 0.3333, 0.3333, 0.0677], ["C", 0.5, 0.6667, 0.0677], ["C", 0.5, 0.1667, 0.0677], ["C", 0.6667, 0.5, 0.0677], ["C", 0.8333, 0.8333, 0.0677], ["C", 0.6667, 1.0, 0.0677], ["C", 0.8333, 0.3333, 0.0677], ["C", 0.0, 0.6667, 0.0677], ["C", 0.0, 0.1667, 0.0677], ["Si", 0.1667, 0.5, 0.1086], ["Si", 0.3333, 0.8333, 0.1086], ["Si", 0.1667, 1.0, 0.1086], ["Si", 0.3333, 0.3333, 0.1086], ["Si", 0.5, 0.6667, 0.1086], ["Si", 0.5, 0.1667, 0.1086], ["Si", 0.6667, 0.5, 0.1086], ["Si", 0.8333, 0.8333, 0.1086], ["Si", 0.6667, 1.0, 0.1086], ["Si", 0.8333, 0.3333, 0.1086], ["Si", 0.0, 0.6667, 0.1086], ["Si", 0.0, 0.1667, 0.1086], ["C", 0.1667, 0.6667, 0.1222], ["C", 0.3333, 0.0, 0.1222], ["C", 0.1667, 0.1667, 0.1222], ["C", 0.3333, 0.5, 0.1222], ["C", 0.5, 0.8333, 0.1222], ["C", 0.5, 0.3333, 0.1222], ["C", 0.6667, 0.6667, 0.1222], ["C", 0.8333, 0.0, 0.1222], ["C", 0.6667, 0.1667, 0.1222], ["C", 0.8333, 0.5, 0.1222], ["C", 0.0, 0.8333, 0.1222], ["C", 0.0, 0.3333, 0.1222], ["Si", 0.1667, 0.6667, 0.1629], ["Si", 0.3333, 0.0, 0.1629], ["Si", 0.1667, 0.1667, 0.1629], ["Si", 0.3333, 0.5, 0.1629], ["Si", 0.5, 0.8333, 0.1629], ["Si", 0.5, 0.3333, 0.1629], ["Si", 0.6667, 0.6667, 0.1629], ["Si", 0.8333, 0.0, 0.1629], ["Si", 0.6667, 0.1667, 0.1629], ["Si", 0.8333, 0.5, 0.1629], ["Si", 0.0, 0.8333, 0.1629], ["Si", 0.0, 0.3333, 0.1629], ["C", 1.0, 0.5, 0.1763], ["C", 0.1667, 0.8333, 0.1763], ["C", 0.0, 0.0, 0.1763], ["C", 0.1667, 0.3333, 0.1763], ["C", 0.3333, 0.6667, 0.1763], ["C", 0.3333, 0.1667, 0.1763], ["C", 0.5, 0.5, 0.1763], ["C", 0.6667, 0.8333, 0.1763], ["C", 0.5, 1.0, 0.1763], ["C", 0.6667, 0.3333, 0.1763], ["C", 0.8333, 0.6667, 0.1763], ["C", 0.8333, 0.1667, 0.1763], ["Si", 1.0, 0.5, 0.2171], ["Si", 0.1667, 0.8333, 0.2171], ["Si", 0.0, 0.0, 0.2171], ["Si", 0.1667, 0.3333, 0.2171], ["Si", 0.3333, 0.6667, 0.2171], ["Si", 0.3333, 0.1667, 0.2171], ["Si", 0.5, 0.5, 0.2171], ["Si", 0.6667, 0.8333, 0.2171], ["Si", 0.5, 1.0, 0.2171], ["Si", 0.6667, 0.3333, 0.2171], ["Si", 0.8333, 0.6667, 0.2171], ["Si", 0.8333, 0.1667, 0.2171], ["C", 0.1667, 0.6667, 0.2307], ["C", 0.3333, 0.0, 0.2307], ["C", 0.1667, 0.1667, 0.2307], ["C", 0.3333, 0.5, 0.2307], ["C", 0.5, 0.8333, 0.2307], ["C", 0.5, 0.3333, 0.2307], ["C", 0.6667, 0.6667, 0.2307], ["C", 0.8333, 0.0, 0.2307], ["C", 0.6667, 0.1667, 0.2307], ["C", 0.8333, 0.5, 0.2307], ["C", 0.0, 0.8333, 0.2307], ["C", 0.0, 0.3333, 0.2307], ["H", 0.1667, 0.6667, 0.2538], ["H", 0.3333, 0.0, 0.2538], ["H", 0.1667, 0.1667, 0.2538], ["H", 0.3333, 0.5, 0.2538], ["H", 0.5, 0.8333, 0.2538], ["H", 0.5, 0.3333, 0.2538], ["H", 0.6667, 0.6667, 0.2538], ["H", 0.8333, 0.0, 0.2538], ["H", 0.6667, 0.1667, 0.2538], ["H", 0.8333, 0.5, 0.2538], ["H", 0.0, 0.8333, 0.2538], ["H", 0.0, 0.3333, 0.2538], ["O", 0.9489, 0.3368, 0.907], ["O", 0.6257, 0.4504, 0.9109], ["La", 0.3582, 0.4573, 0.8014], ["La", 0.6266, 0.1579, 0.6596], ["O", 0.8309, 0.3927, 0.6765], ["La", 0.6651, 0.3975, 0.7837], ["O", 0.1588, 0.3323, 0.9642], ["O", 0.0867, 0.7467, 0.907], ["O", 0.7241, 0.0086, 0.8489], ["O", 0.8252, 0.2884, 0.7779], ["O", 0.0264, 0.3231, 0.7281], ["Mg", 0.9958, 0.1286, 0.7181], ["O", 0.2677, 0.568, 0.6828], ["O", 0.8305, 0.1663, 0.6271], ["Mg", 0.8548, 0.0131, 0.6446], ["O", 0.826, 0.1619, 0.9649], ["O", 0.6811, 0.8389, 0.6272], ["O", 0.7758, 0.875, 0.7938], ["O", 0.583, 0.3089, 0.7367], ["O", 0.0783, 0.8558, 0.6799], ["Mg", 0.2325, 0.1608, 0.7619], ["La", 0.0926, 0.9587, 0.9309], ["O", 0.1295, 0.9474, 0.775], ["La", 0.4696, 0.7978, 0.8636], ["La", 0.492, 0.2017, 0.9324], ["O", 0.4614, 0.7983, 0.8151], ["O", 0.4515, 0.0285, 0.785], ["O", 0.5928, 0.2456, 0.8361], ["La", 0.0406, 0.7125, 0.8597], ["O", 0.5223, 0.582, 0.7466], ["La", 0.8724, 0.5232, 0.927], ["O", 0.3103, 0.1483, 0.9644], ["O", 0.2467, 0.7992, 0.7384], ["O", 0.4836, 0.9985, 0.9634], ["O", 0.6627, 0.3405, 0.6259], ["La", 0.4553, 0.0525, 0.7316], ["La", 0.0255, 0.0137, 0.8119], ["O", 0.6261, 0.5308, 0.6803], ["O", 0.6535, 0.8279, 0.9643], ["Mg", 0.4049, 0.1289, 0.8153], ["Mg", 0.3225, 0.4979, 0.9487], ["O", 0.8431, 0.496, 0.8707], ["La", 0.1656, 0.4085, 0.8781], ["La", 0.3437, 0.6378, 0.7299], ["O", 0.0077, 0.5101, 0.6264], ["O", 0.4037, 0.2726, 0.7876], ["La", 0.2622, 0.7921, 0.7891], ["Mg", 0.7093, 0.7472, 0.8275], ["La", 0.5943, 0.4543, 0.861], ["Mg", 0.2333, 0.1482, 0.8653], ["Mg", 0.0388, 0.3488, 0.7706], ["Mg", 0.8135, 0.9946, 0.9474], ["La", 0.0489, 0.3793, 0.6619], ["La", 0.3283, 0.809, 0.9321], ["La", 0.6372, 0.6707, 0.9259], ["O", 0.8409, 0.9096, 0.9125], ["Mg", 0.6857, 0.7802, 0.7572], ["O", 0.3406, 0.1684, 0.6266], ["La", 0.5033, 0.631, 0.6572], ["O", 0.9798, 0.1273, 0.6762], ["O", 0.8381, 0.9206, 0.7284], ["O", 0.4929, 0.5025, 0.9636], ["O", 0.2854, 0.1201, 0.9032], ["O", 0.6102, 0.6934, 0.8671], ["O", 0.1676, 0.8334, 0.6244], ["O", 0.0047, 0.4965, 0.9643], ["O", 0.6807, 0.1258, 0.7094], ["O", 0.1779, 0.3323, 0.6271], ["La", 0.211, 0.1137, 0.6687], ["O", 0.6829, 0.3434, 0.9635], ["O", 0.3375, 0.3591, 0.8509], ["O", 0.0459, 0.1434, 0.8631], ["O", 0.9839, 0.0115, 0.9665], ["O", 0.3417, 0.6702, 0.6256], ["O", 0.0047, 0.9865, 0.6262], ["O", 0.8306, 0.6731, 0.9612], ["O", 0.5308, 0.0144, 0.8967], ["O", 0.3955, 0.0473, 0.6825], ["Mg", 0.988, 0.3215, 0.9476], ["O", 0.3292, 0.6633, 0.9666], ["La", 0.0161, 0.8317, 0.7298], ["Mg", 0.8626, 0.9601, 0.8718], ["O", 0.825, 0.6568, 0.6261], ["O", 0.5279, 0.8243, 0.685], ["O", 0.2058, 0.6175, 0.8546], ["O", 0.3564, 0.5912, 0.9104], ["La", 0.2981, 0.8073, 0.662], ["La", 0.664, 0.0212, 0.7955], ["La", 0.7284, 0.1996, 0.8721], ["O", 0.4866, 0.9815, 0.6261], ["O", 0.1281, 0.2399, 0.7851], ["O", 0.1741, 0.1091, 0.7218], ["O", 0.8181, 0.5905, 0.7429], ["La", 0.8351, 0.3689, 0.725], ["O", 0.2156, 0.55, 0.7762], ["Mg", 0.6744, 0.9413, 0.7135], ["O", 0.1692, 0.8333, 0.9642], ["Mg", 0.9959, 0.8102, 0.6423], ["Mg", 0.6207, 0.504, 0.722], ["Mg", 0.7546, 0.4973, 0.6541], ["O", 0.6142, 0.5489, 0.8129], ["O", 0.8998, 0.8245, 0.8467], ["O", 0.5595, 0.8757, 0.7499], ["O", 0.2267, 0.0032, 0.8367]]}, "structure_after_r2scan": {"lattice_angstrom": [[9.228, 5.328, 0.0], [-9.228, 5.328, 0.0], [0.0, 0.0, 46.385]], "sites_fractional": [["Si", 0.0049, 0.502, 0.5922], ["Si", 0.1707, 0.8321, 0.5897], ["Si", 0.0048, 0.9971, 0.5907], ["Si", 0.1688, 0.3288, 0.5924], ["Si", 0.3373, 0.6683, 0.591], ["Si", 0.3347, 0.1641, 0.5924], ["Si", 0.4998, 0.4971, 0.5823], ["Si", 0.67, 0.8363, 0.5922], ["Si", 0.498, 0.995, 0.5917], ["Si", 0.6693, 0.3342, 0.5914], ["Si", 0.8328, 0.6604, 0.591], ["Si", 0.8349, 0.1684, 0.592], ["C", 0.1705, 0.6659, 0.577], ["C", 0.3356, 0.0001, 0.5771], ["C", 0.1691, 0.1645, 0.5777], ["C", 0.3329, 0.4981, 0.5773], ["C", 0.5039, 0.8328, 0.5773], ["C", 0.5011, 0.3309, 0.5771], ["C", 0.6679, 0.6668, 0.5779], ["C", 0.837, 0.0008, 0.5782], ["C", 0.6664, 0.1653, 0.5784], ["C", 0.8355, 0.4982, 0.5774], ["C", 0.9994, 0.8288, 0.5772], ["C", 0.003, 0.3332, 0.5784], ["Si", 0.1674, 0.6666, 0.5367], ["Si", 0.3335, 1.0, 0.5368], ["Si", 0.1665, 0.1657, 0.537], ["Si", 0.3322, 0.4995, 0.5358], ["Si", 0.5008, 0.834, 0.5369], ["Si", 0.4998, 0.3318, 0.5358], ["Si", 0.6673, 0.6675, 0.5359], ["Si", 0.8339, 0.0008, 0.5371], ["Si", 0.6669, 0.1664, 0.5373], ["Si", 0.8345, 0.4996, 0.5368], ["Si", 0.0001, 0.8322, 0.5366], ["Si", 0.0001, 0.3328, 0.5374], ["C", 0.1667, 0.5, 0.5231], ["C", 0.3333, 0.8333, 0.5231], ["C", 0.1667, 1.0, 0.5231], ["C", 0.3333, 0.3333, 0.5231], ["C", 0.5, 0.6667, 0.5231], ["C", 0.5, 0.1667, 0.5231], ["C", 0.6667, 0.5, 0.5231], ["C", 0.8333, 0.8333, 0.5231], ["C", 0.6667, 1.0, 0.5231], ["C", 0.8333, 0.3333, 0.5231], ["C", 0.0, 0.6667, 0.5231], ["C", 0.0, 0.1667, 0.5231], ["Si", 0.1667, 0.5, 0.4822], ["Si", 0.3333, 0.8333, 0.4822], ["Si", 0.1667, 1.0, 0.4822], ["Si", 0.3333, 0.3333, 0.4822], ["Si", 0.5, 0.6667, 0.4822], ["Si", 0.5, 0.1667, 0.4822], ["Si", 0.6667, 0.5, 0.4822], ["Si", 0.8333, 0.8333, 0.4822], ["Si", 0.6667, 1.0, 0.4822], ["Si", 0.8333, 0.3333, 0.4822], ["Si", 0.0, 0.6667, 0.4822], ["Si", 0.0, 0.1667, 0.4822], ["C", 0.1667, 0.6667, 0.4686], ["C", 0.3333, 0.0, 0.4686], ["C", 0.1667, 0.1667, 0.4686], ["C", 0.3333, 0.5, 0.4686], ["C", 0.5, 0.8333, 0.4686], ["C", 0.5, 0.3333, 0.4686], ["C", 0.6667, 0.6667, 0.4686], ["C", 0.8333, 0.0, 0.4686], ["C", 0.6667, 0.1667, 0.4686], ["C", 0.8333, 0.5, 0.4686], ["C", 0.0, 0.8333, 0.4686], ["C", 0.0, 0.3333, 0.4686], ["Si", 0.1667, 0.6667, 0.4279], ["Si", 0.3333, 0.0, 0.4279], ["Si", 0.1667, 0.1667, 0.4279], ["Si", 0.3333, 0.5, 0.4279], ["Si", 0.5, 0.8333, 0.4279], ["Si", 0.5, 0.3333, 0.4279], ["Si", 0.6667, 0.6667, 0.4279], ["Si", 0.8333, 0.0, 0.4279], ["Si", 0.6667, 0.1667, 0.4279], ["Si", 0.8333, 0.5, 0.4279], ["Si", 0.0, 0.8333, 0.4279], ["Si", 0.0, 0.3333, 0.4279], ["C", 1.0, 0.5, 0.4145], ["C", 0.1667, 0.8333, 0.4145], ["C", 0.0, 0.0, 0.4145], ["C", 0.1667, 0.3333, 0.4145], ["C", 0.3333, 0.6667, 0.4145], ["C", 0.3333, 0.1667, 0.4145], ["C", 0.5, 0.5, 0.4145], ["C", 0.6667, 0.8333, 0.4145], ["C", 0.5, 1.0, 0.4145], ["C", 0.6667, 0.3333, 0.4145], ["C", 0.8333, 0.6667, 0.4145], ["C", 0.8333, 0.1667, 0.4145], ["Si", 1.0, 0.5, 0.3737], ["Si", 0.1667, 0.8333, 0.3737], ["Si", 0.0, 0.0, 0.3737], ["Si", 0.1667, 0.3333, 0.3737], ["Si", 0.3333, 0.6667, 0.3737], ["Si", 0.3333, 0.1667, 0.3737], ["Si", 0.5, 0.5, 0.3737], ["Si", 0.6667, 0.8333, 0.3737], ["Si", 0.5, 1.0, 0.3737], ["Si", 0.6667, 0.3333, 0.3737], ["Si", 0.8333, 0.6667, 0.3737], ["Si", 0.8333, 0.1667, 0.3737], ["C", 0.1667, 0.6667, 0.3601], ["C", 0.3333, 0.0, 0.3601], ["C", 0.1667, 0.1667, 0.3601], ["C", 0.3333, 0.5, 0.3601], ["C", 0.5, 0.8333, 0.3601], ["C", 0.5, 0.3333, 0.3601], ["C", 0.6667, 0.6667, 0.3601], ["C", 0.8333, 0.0, 0.3601], ["C", 0.6667, 0.1667, 0.3601], ["C", 0.8333, 0.5, 0.3601], ["C", 0.0, 0.8333, 0.3601], ["C", 0.0, 0.3333, 0.3601], ["H", 0.1667, 0.6667, 0.337], ["H", 0.3333, 0.0, 0.337], ["H", 0.1667, 0.1667, 0.337], ["H", 0.3333, 0.5, 0.337], ["H", 0.5, 0.8333, 0.337], ["H", 0.5, 0.3333, 0.337], ["H", 0.6667, 0.6667, 0.337], ["H", 0.8333, 0.0, 0.337], ["H", 0.6667, 0.1667, 0.337], ["H", 0.8333, 0.5, 0.337], ["H", 0.0, 0.8333, 0.337], ["H", 0.0, 0.3333, 0.337], ["Si", 0.0006, 0.5021, 0.0], ["Si", 0.1661, 0.8353, 0.9998], ["Si", 0.996, 0.0023, 0.0019], ["Si", 0.1636, 0.3319, 0.0], ["Si", 0.3317, 0.6678, 0.0014], ["Si", 0.3267, 0.1636, 0.0003], ["Si", 0.4978, 0.4989, 0.9987], ["Si", 0.6604, 0.8313, 0.0001], ["Si", 0.4967, 0.0032, 0.9993], ["Si", 0.6717, 0.3376, 0.9993], ["Si", 0.8327, 0.6696, 0.9975], ["Si", 0.8284, 0.1658, 0.0007], ["C", 0.1653, 0.6681, 0.0137], ["C", 0.3311, 0.0005, 0.0139], ["C", 0.1642, 0.168, 0.0142], ["C", 0.3318, 0.4992, 0.0133], ["C", 0.4977, 0.8358, 0.0135], ["C", 0.4992, 0.3328, 0.012], ["C", 0.6647, 0.6657, 0.0123], ["C", 0.8273, 0.9985, 0.0142], ["C", 0.6643, 0.168, 0.0134], ["C", 0.835, 0.5049, 0.0129], ["C", 0.998, 0.8342, 0.0128], ["C", 0.9976, 0.3331, 0.0134], ["Si", 0.1662, 0.667, 0.0543], ["Si", 0.333, 0.9999, 0.0542], ["Si", 0.1665, 0.1671, 0.0545], ["Si", 0.3331, 0.4994, 0.0541], ["Si", 0.4998, 0.8342, 0.0542], ["Si", 0.5, 0.3332, 0.0536], ["Si", 0.6665, 0.6662, 0.0536], ["Si", 0.8317, 0.9995, 0.0545], ["Si", 0.6659, 0.1667, 0.054], ["Si", 0.8337, 0.5013, 0.0538], ["Si", 0.9994, 0.8328, 0.0539], ["Si", 0.9995, 0.3332, 0.0542], ["C", 0.1667, 0.5, 0.0677], ["C", 0.3333, 0.8333, 0.0677], ["C", 0.1667, 1.0, 0.0677], ["C", 0.3333, 0.3333, 0.0677], ["C", 0.5, 0.6667, 0.0677], ["C", 0.5, 0.1667, 0.0677], ["C", 0.6667, 0.5, 0.0677], ["C", 0.8333, 0.8333, 0.0677], ["C", 0.6667, 1.0, 0.0677], ["C", 0.8333, 0.3333, 0.0677], ["C", 0.0, 0.6667, 0.0677], ["C", 0.0, 0.1667, 0.0677], ["Si", 0.1667, 0.5, 0.1086], ["Si", 0.3333, 0.8333, 0.1086], ["Si", 0.1667, 1.0, 0.1086], ["Si", 0.3333, 0.3333, 0.1086], ["Si", 0.5, 0.6667, 0.1086], ["Si", 0.5, 0.1667, 0.1086], ["Si", 0.6667, 0.5, 0.1086], ["Si", 0.8333, 0.8333, 0.1086], ["Si", 0.6667, 1.0, 0.1086], ["Si", 0.8333, 0.3333, 0.1086], ["Si", 0.0, 0.6667, 0.1086], ["Si", 0.0, 0.1667, 0.1086], ["C", 0.1667, 0.6667, 0.1222], ["C", 0.3333, 0.0, 0.1222], ["C", 0.1667, 0.1667, 0.1222], ["C", 0.3333, 0.5, 0.1222], ["C", 0.5, 0.8333, 0.1222], ["C", 0.5, 0.3333, 0.1222], ["C", 0.6667, 0.6667, 0.1222], ["C", 0.8333, 0.0, 0.1222], ["C", 0.6667, 0.1667, 0.1222], ["C", 0.8333, 0.5, 0.1222], ["C", 0.0, 0.8333, 0.1222], ["C", 0.0, 0.3333, 0.1222], ["Si", 0.1667, 0.6667, 0.1629], ["Si", 0.3333, 0.0, 0.1629], ["Si", 0.1667, 0.1667, 0.1629], ["Si", 0.3333, 0.5, 0.1629], ["Si", 0.5, 0.8333, 0.1629], ["Si", 0.5, 0.3333, 0.1629], ["Si", 0.6667, 0.6667, 0.1629], ["Si", 0.8333, 0.0, 0.1629], ["Si", 0.6667, 0.1667, 0.1629], ["Si", 0.8333, 0.5, 0.1629], ["Si", 0.0, 0.8333, 0.1629], ["Si", 0.0, 0.3333, 0.1629], ["C", 1.0, 0.5, 0.1763], ["C", 0.1667, 0.8333, 0.1763], ["C", 0.0, 0.0, 0.1763], ["C", 0.1667, 0.3333, 0.1763], ["C", 0.3333, 0.6667, 0.1763], ["C", 0.3333, 0.1667, 0.1763], ["C", 0.5, 0.5, 0.1763], ["C", 0.6667, 0.8333, 0.1763], ["C", 0.5, 1.0, 0.1763], ["C", 0.6667, 0.3333, 0.1763], ["C", 0.8333, 0.6667, 0.1763], ["C", 0.8333, 0.1667, 0.1763], ["Si", 1.0, 0.5, 0.2171], ["Si", 0.1667, 0.8333, 0.2171], ["Si", 0.0, 0.0, 0.2171], ["Si", 0.1667, 0.3333, 0.2171], ["Si", 0.3333, 0.6667, 0.2171], ["Si", 0.3333, 0.1667, 0.2171], ["Si", 0.5, 0.5, 0.2171], ["Si", 0.6667, 0.8333, 0.2171], ["Si", 0.5, 1.0, 0.2171], ["Si", 0.6667, 0.3333, 0.2171], ["Si", 0.8333, 0.6667, 0.2171], ["Si", 0.8333, 0.1667, 0.2171], ["C", 0.1667, 0.6667, 0.2307], ["C", 0.3333, 0.0, 0.2307], ["C", 0.1667, 0.1667, 0.2307], ["C", 0.3333, 0.5, 0.2307], ["C", 0.5, 0.8333, 0.2307], ["C", 0.5, 0.3333, 0.2307], ["C", 0.6667, 0.6667, 0.2307], ["C", 0.8333, 0.0, 0.2307], ["C", 0.6667, 0.1667, 0.2307], ["C", 0.8333, 0.5, 0.2307], ["C", 0.0, 0.8333, 0.2307], ["C", 0.0, 0.3333, 0.2307], ["H", 0.1667, 0.6667, 0.2538], ["H", 0.3333, 0.0, 0.2538], ["H", 0.1667, 0.1667, 0.2538], ["H", 0.3333, 0.5, 0.2538], ["H", 0.5, 0.8333, 0.2538], ["H", 0.5, 0.3333, 0.2538], ["H", 0.6667, 0.6667, 0.2538], ["H", 0.8333, 0.0, 0.2538], ["H", 0.6667, 0.1667, 0.2538], ["H", 0.8333, 0.5, 0.2538], ["H", 0.0, 0.8333, 0.2538], ["H", 0.0, 0.3333, 0.2538], ["O", 0.9537, 0.3433, 0.9068], ["O", 0.6414, 0.4573, 0.9115], ["La", 0.3856, 0.4648, 0.8004], ["La", 0.6269, 0.1575, 0.6598], ["O", 0.8349, 0.3917, 0.6769], ["La", 0.683, 0.3989, 0.7847], ["O", 0.1609, 0.3352, 0.9642], ["O", 0.1006, 0.7621, 0.9071], ["O", 0.7274, 0.0053, 0.8492], ["O", 0.8423, 0.2852, 0.7793], ["O", 0.0358, 0.3189, 0.728], ["Mg", 0.0082, 0.125, 0.7182], ["O", 0.2686, 0.565, 0.6822], ["O", 0.8322, 0.1653, 0.6277], ["Mg", 0.8592, 0.0127, 0.6445], ["O", 0.8287, 0.1634, 0.9651], ["O", 0.6833, 0.8379, 0.6275], ["O", 0.7964, 0.8846, 0.7931], ["O", 0.5946, 0.3025, 0.7381], ["O", 0.082, 0.8483, 0.6801], ["Mg", 0.2522, 0.1642, 0.7617], ["La", 0.1043, 0.9734, 0.9315], ["O", 0.1464, 0.9529, 0.7745], ["La", 0.4771, 0.7847, 0.8649], ["La", 0.4959, 0.2218, 0.9347], ["O", 0.4981, 0.7558, 0.8154], ["O", 0.4637, 0.0085, 0.7908], ["O", 0.6039, 0.2454, 0.8384], ["La", 0.056, 0.7423, 0.8593], ["O", 0.5351, 0.5781, 0.7486], ["La", 0.8898, 0.5349, 0.926], ["O", 0.3092, 0.152, 0.9651], ["O", 0.2597, 0.7916, 0.7374], ["O", 0.4878, 0.0075, 0.9638], ["O", 0.6626, 0.341, 0.6262], ["La", 0.4616, 0.0401, 0.7333], ["La", 0.0425, 0.0201, 0.8111], ["O", 0.6256, 0.524, 0.6809], ["O", 0.6566, 0.8308, 0.9644], ["Mg", 0.4157, 0.1242, 0.817], ["Mg", 0.3209, 0.5, 0.9469], ["O", 0.8632, 0.5206, 0.8706], ["La", 0.1587, 0.4201, 0.8742], ["La", 0.3561, 0.6367, 0.7289], ["O", 0.0102, 0.5102, 0.6269], ["O", 0.4242, 0.2682, 0.7884], ["La", 0.2919, 0.7656, 0.7943], ["Mg", 0.7083, 0.7568, 0.8271], ["La", 0.614, 0.4639, 0.8615], ["Mg", 0.2445, 0.1718, 0.8656], ["Mg", 0.0552, 0.3461, 0.77], ["Mg", 0.8187, 0.9976, 0.948], ["La", 0.0511, 0.3749, 0.6614], ["La", 0.3365, 0.8198, 0.9328], ["La", 0.6513, 0.6753, 0.9273], ["O", 0.8553, 0.9203, 0.913], ["Mg", 0.6978, 0.7791, 0.7579], ["O", 0.3461, 0.1716, 0.6269], ["La", 0.5109, 0.6332, 0.6578], ["O", 0.9859, 0.1234, 0.6764], ["O", 0.8508, 0.9166, 0.7287], ["O", 0.4902, 0.4997, 0.9629], ["O", 0.2957, 0.1416, 0.9037], ["O", 0.6275, 0.696, 0.8712], ["O", 0.1692, 0.8322, 0.6246], ["O", 0.0068, 0.4979, 0.9645], ["O", 0.6863, 0.1184, 0.7088], ["O", 0.1827, 0.332, 0.6271], ["La", 0.2139, 0.1059, 0.669], ["O", 0.6889, 0.3474, 0.9642], ["O", 0.3474, 0.3818, 0.8509], ["O", 0.0526, 0.1631, 0.8636], ["O", 0.9863, 0.0113, 0.9671], ["O", 0.3474, 0.6665, 0.6258], ["O", 0.0067, 0.9842, 0.6263], ["O", 0.8321, 0.6734, 0.9615], ["O", 0.5299, 0.9959, 0.8965], ["O", 0.4002, 0.0389, 0.6839], ["Mg", 0.9895, 0.3231, 0.9476], ["O", 0.3331, 0.6655, 0.9661], ["La", 0.0329, 0.8272, 0.7314], ["Mg", 0.8742, 0.9693, 0.8721], ["O", 0.8232, 0.6555, 0.6265], ["O", 0.5343, 0.809, 0.6876], ["O", 0.2193, 0.6517, 0.846], ["O", 0.3417, 0.5902, 0.9078], ["La", 0.2964, 0.8017, 0.6621], ["La", 0.6882, 0.0274, 0.7956], ["La", 0.7237, 0.187, 0.8738], ["O", 0.488, 0.9793, 0.6266], ["O", 0.1483, 0.2429, 0.7847], ["O", 0.1899, 0.1116, 0.7215], ["O", 0.8317, 0.5835, 0.7439], ["La", 0.8415, 0.3598, 0.725], ["O", 0.2323, 0.5437, 0.7758], ["Mg", 0.6879, 0.9387, 0.7138], ["O", 0.1704, 0.8373, 0.9644], ["Mg", 0.997, 0.8077, 0.6424], ["Mg", 0.6311, 0.4994, 0.723], ["Mg", 0.7591, 0.4961, 0.6546], ["O", 0.6411, 0.5559, 0.8137], ["O", 0.9069, 0.8389, 0.8463], ["O", 0.5725, 0.8764, 0.7507], ["O", 0.2347, 0.0194, 0.8389]]}, "definitions": "The barrier for holes is the channel's valence edge less the insulator's, and that for electrons is the insulator's conduction edge less the channel's. By our own rule, the glass's valence edge passes over one filled level for every 20 anions, which in oxides usually puts it 0.2 to 0.7 eV under the highest, and with nitrogen can put it further. Its conduction edge passes over up to as many empty levels that are spread over fewer than ten atoms.", "run_times": ["r²SCAN and HSE06 on the channel's crystal (8 atoms): 8 s on 16 vCPUs (Intel Xeon).", "melt, quench and vibrations of the glass with PET-MAD, 6 runs (99 atoms): 1,630 to 2,164 s each on 4 vCPUs (AMD EPYC).", "r²SCAN relaxation of the glass in the DFT code, 6 runs (99 atoms): 138 to 864 s each on 16 vCPUs (AMD EPYC, Intel Xeon).", "levels of the glass in the DFT code, once with HSE06 and twice with dielectric-dependent PBE0, 6 runs (99 atoms): 284 to 482 s each on 16 vCPUs (AMD EPYC, Intel Xeon).", "melt and quench of the insulator on the channel with PET-MAD, 10 runs (272 atoms): 748 to 1,595 s each on 16 vCPUs (AMD EPYC, Intel Xeon).", "r²SCAN relaxation of the stack in the DFT code, 10 runs (368 atoms): 247 to 835 s each on 16 vCPUs (AMD EPYC, Intel Xeon)."]}